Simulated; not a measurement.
{"formula": "LaY2Mg3Ir2Pd", "space_group": "Amm2", "property": "Mössbauer parameters", "of": {"nucleus": "193Ir"}, "method": {"name": "r²SCAN", "program": "dft", "known_error": "These runs use's own PAW data, which differ from the ground state's."}, "notes": ["Spin–orbit coupling is left out, which can move the gradients at and beside Ir. In our tests it moved some heavy elements' by next to nothing, and Bi's in Bi₂Se₃ by over half.", "Where the asymmetry is near 1, the signs and Vzz's axis say little."], "structure": {"cell": {"a": 4.033, "b": 12.818, "c": 7.462}, "sites": [["La", "2a", 0, 0, 0], ["Y", "4d", 0, 0.2088, 0.3677], ["Mg", "2b", 0.5, 0, 0.3377], ["Mg", "4e", 0.5, 0.1254, 0.6947], ["Ir", "4e", 0.5, 0.1691, 0.074], ["Pd", "2a", 0, 0, 0.5707]], "relaxed_in": "r²SCAN", "starting_structure": "a calculated one from the Open Quantum Materials Database"}, "values": {"sites": {"Ir": {"isomer_shift_mm_per_s": 2.24, "quadrupole_splitting_mm_per_s": 3.08, "Vzz_1e21_V_per_m2": 17.9, "asymmetry": 0.85, "Vzz_axis": "along a"}}}, "ground_state": {"method": "r²SCAN", "program": "dft", "energy_above_hull_meV_per_atom": 3, "magnetic_order": "none"}, "notes_on_the_results": {"notes": ["The parameters are for atoms at rest. Velocities are for the γ ray of 73 keV. The splitting has the sign of eQVzz, for the ground level's tabulated quadrupole moment Q of +751 mb (Stone, IAEA, INDC(NDS)-0833, 2021).", "By Löwdin's projections in the DFT code, Ir's d orbitals hold 8.35 electrons, and dxy + dx²−y² − (dxz + dyz)/2 − dz² is +0.03, with z along the axis of Vzz. These counts move charge from anions to cations, so they compare only between sites with like neighbours, and to about 0.03 electron. A positive imbalance makes Vzz more positive, but uneven p orbitals, which aren't counted, often outweigh it.", "The isomer shift is against Ir metal, from the density at the nucleus by a straight line that is fitted to the measured shifts of 7 sites. So few sites make the known error itself unsure, and five of them are complex ions, which we calculated in salts of our own choice."]}, "run_times": {"this_property": ["r²SCAN single point with electric field gradients (9 atoms, 2,112 k-points): 5.3 min on 4 vCPUs (Intel Xeon).", "r²SCAN single point with electric field gradients on a coarser k-mesh as a check (9 atoms, 960 k-points): 55 s on 4 vCPUs (Intel Xeon).", "r²SCAN single point (9 atoms, 480 k-points): 48 s on 4 vCPUs (AMD EPYC).", "Together these used 28 vCPU-minutes."]}}